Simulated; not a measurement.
{"formula": "Ba8As5O", "space_group": "I-4", "property": "orbital make-up of the electronic states", "method": {"name": "r²SCAN+rVV10, with Löwdin's projections of the states", "program": "our DFT code", "known_error": "In our tests on 61 crystals, our DFT code and VASP agreed within 0.05 eV on a centre and 1 point on a share nine times in ten, but another choice of orbitals often changes a share by 10 to 60% of itself, and typically moves a centre by 0.1 eV, or by 0.3 for an early metal's d and 0.7 for a metal's p."}, "notes": ["Our DFT code projects the states on free atoms' orbitals, made orthogonal by Löwdin's method, and our own script averages over energy, so counts and shares are approximate.", "A shell's centre is the mean energy of the middle 80% of its filled states, over all its element's atoms, and its marks are the means around their 10% and 90% points. Its count includes its share of the bonds, so a formally empty shell has one too.", "What a shell has below the lowest energy that is counted, as in the 2s bands of N, O and F, is left out, so its count can be short.", "Energies are from the Fermi level, and states are counted down to −12 eV, or −17 for Ba 5p and As 4s. A shell may have gaps between its marks, so its centre is a mean and needn't be a level. Weight in a distant band can pull a mark far out, and the centre too.", "Densities of states are of both spins, and are converged to about 5%, except beside narrow peaks and in dips. Those at the Fermi level are averaged over about 0.1 eV, so beside a steep edge they take in its tail.", "The rest of the states lies in shells that aren't named, such as most elements' outer s, or in no orbital, as between the atoms. Most metals' empty p shells aren't projected on, so their neighbours' counts and shares take in part of that weight.", "The empty d shell of Ba is projected on for the shares, and not for the counts.", "The d shell of Ba is wide enough to take in part of the neighbours' states, so its weight at the Fermi level can be too high.", "These states are calculated without spin–orbit coupling, which would split Ba 5p."], "structure": {"cell": {"a": 9.659, "c": 10.015}, "sites": [["Ba", "8g", 0.0555, 0.2163, 0.2991], ["Ba", "8g", 0.0774, 0.3164, 0.9297], ["As", "2a", 0, 0, 0], ["As", "8g", 0.1288, 0.2524, 0.6171], ["O", "2c", 0, 0.5, 0.25]], "relaxed_in": "r²SCAN+rVV10", "starting_structure": "a calculated one from the Alexandria database"}, "values": {"filled_shells": {"Ba 5p": {"electrons_per_atom": 6.0, "centre_eV": -12.95, "lower_mark_eV": -13.5, "upper_mark_eV": -12.4}, "As 4s": {"electrons_per_atom": 1.8, "centre_eV": -8.73, "lower_mark_eV": -10.0, "upper_mark_eV": -8.5}, "As 4p": {"electrons_per_atom": 4.7, "centre_eV": -0.74, "lower_mark_eV": -1.5, "upper_mark_eV": -0.2}, "O 2p": {"electrons_per_atom": 5.3, "centre_eV": -2.05, "lower_mark_eV": -2.1, "upper_mark_eV": -1.6}}, "states_at_the_fermi_level_per_eV_per_atom": 0.69, "mean_states_per_eV_per_atom_in_ranges_from_the_fermi_level": {"−1.5 to 0 eV": 1.26, "−0.3 to 0 eV": 1.21, "0 to 0.3 eV": 0.25, "0 to 1.5 eV": 0.051}, "shares_at_the_fermi_level_percent": {"As 4p": 75, "Ba 5d": 19, "O 2p": 1, "the rest": 5}, "states_at_the_fermi_level_per_eV_per_atom_of_its_element": {"Ba 5d": 0.23, "As 4s": 0.005, "As 4p": 1.46, "O 2p": 0.049}}, "ground_state": {"method": "r²SCAN+rVV10", "program": "our DFT code", "energy_above_hull_meV_per_atom": 115, "magnetic_order": "none"}, "notes_on_the_results": {"notes": ["Within 1.5 eV of the Fermi level the density of states, per eV and atom and averaged over about 0.1 eV, is highest (1.62) at −0.55 eV. It stays above half of that from −1.63 to −0.03 eV, which reaches beyond those 1.5 eV. Unaveraged, it is under 0.002, as in a gap or a very light band, from about +0.28 to +1.38 eV.", "The remaining notes are on the crystal's structure and ground state.", "The ground state's Fermi level lies about 0.3 eV below a gap of about 1.1 eV, with 1 hole between them for every 14 atoms."]}, "run_times": {"this_property": ["Our DFT code, r²SCAN+rVV10 single point with density of states, 2 runs (14 atoms, 5×5×5 k-mesh, 10×10×10 k-mesh for the density of states): 71 s to 1.8 min each on 16 vCPUs (AMD EPYC).", "Of these, the runs added for the analysis of the shells (methods run: r²SCAN+rVV10) used 19 vCPU-minutes.", "Of these, the runs added for the analysis of the Fermi level (methods run: r²SCAN+rVV10) used 29 vCPU-minutes.", "A calculation may also rest on runs that weren't added for it."]}}